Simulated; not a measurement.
{"material": "YPt₃ on ZnO(0001)", "family": "contacts to zinc oxide and gallium oxide", "design": {"semiconductor": "ZnO", "face": "(0001)", "contact": "YPt3"}, "name": "YPt₃ on ZnO(0001)", "semiconductor": "ZnO", "semiconductor_face": "(0001)", "contact": "YPt3", "contact_structure": "relaxed from COD 1537937", "contact_space_group": "Pm-3m", "spin": "none, so any magnetic order is left out", "terminating_element": null, "segregated_element": null, "method": "Periodic cells of alternating semiconductor and contact, each with two interfaces and its own orientation of the contact, which takes the strain. The learned potential PET-MAD chose each cell's endings and arrangement. Our DFT code then relaxed all but the semiconductor's middle in r²SCAN (PAW, 480 eV). A barrier joins r²SCAN's Fermi level to the bulk's HSE06 band edges through the electrostatic potential in that middle, with spin–orbit coupling in the valence edge. It is the named face's, and the interface energy is the mean of that face's and the opposite one's. The interface energy is against the bulk semiconductor and the strained contact, whose strain energy is the learned potential's, at the chemical potentials given, which are in the middle of any range that is left free, and against the pure element for any added atoms. That with no reservoir has each cell at the potentials that favour it least, of those that the two crystals allow. A relaxation has settled once its forces are under 0.12 eV/Å and the next step promises under 0.03 eV, or once they are under 0.35 eV/Å and two steps have gained under 0.03 eV.", "check_against_measurements": {"summary": "This method failed its comparison with measurements on such contacts. Against published electron barriers of 28 contacts on ZnO and β-Ga₂O₃, it was 0.57 eV off (root mean square), and 0.28 eV too low on average. The difference between two contacts was 0.75 eV off, which is worse than the 0.25 eV of predicting none, as it makes barriers vary with the metal far more than measured ones do. Compounds and interface energies are unchecked. That comparison came before the search was made to favour stoichiometric faces, and a rerun of most of its cases was still worse than predicting none. The calculated gaps of ZnO and β-Ga₂O₃ are only 2.50 and 4.19 eV, against a measured 3.35 (as quoted in Allen's thesis, University of Canterbury, 2008) and 4.88 (as quoted by Mock et al., Physical Review B 96, 245205, 2017), so hole barriers are probably too low. So these values are this method's, and aren't known to be a real contact's.", "properties": {}}, "notes": ["on this polar face the barrier is rough, as the potential's slope in the semiconductor's middle is followed in a straight line to the face", "every interface is clean and at 0 K; the search lets the outer 3 to 4 Å of each crystal mix, which for a reactive metal can take up most or all of the contact, as that may be only 11 Å thick", "the search is short and can miss the lowest arrangement, and the barriers have no image lowering or band bending", "the k-mesh is shifted to leave out the zone's centre, so states at a band's very edge aren't sampled; a negative barrier means that the Fermi level lies in the band, and its size is rough", "VASP supplied the band edges' small steps from the k-mesh to the true extrema, and the spin–orbit shift", "in choosing the cells, any more or less O than a stoichiometric face has was priced at whichever end of the semiconductor's range of chemical potentials favours it least", "the search could add or remove outer atoms, so the element that meets the contact needn't be the one that usually ends this face"], "caution": "Some of these results are doubtful; see the notes after them.", "electron_barrier_eV": 0.02, "hole_barrier_eV": 2.48, "hse06_band_gap_eV": 2.5, "interface_energy_J_per_m2": -0.54, "interface_energy_with_no_reservoir_J_per_m2": 1.61, "values_are": "means over the cells", "cells_without_a_result": 0, "barrier_standard_error_eV": 0.27, "barrier_standard_error_is": "from the 0.27 eV by which such a contact's cells usually scatter", "chemical_potentials_against_the_elements_eV": {"Zn": -1.64, "O": -1.64, "Y": -2.14, "Pt": -0.71}, "cells": [{"contact_face": "(111)", "contact_strains_percent": [-3.2, -3.2], "area_angstrom2": 27.3, "formula": "O27Pt13Y7Zn26", "electron_barrier_eV": 0.02, "hole_barrier_eV": 2.48, "interface_energy_J_per_m2": -0.54, "rough_electron_barrier_at_the_opposite_face_eV": -0.08, "k_mesh": [6, 6, 1], "largest_force_eV_per_angstrom": 0.053, "relaxation_settled": true, "thickest_mixed_layer_angstrom": 0.1, "contact_atoms": 20, "contact_atoms_over_3.6_angstrom_from_the_semiconductors": 13, "structure_from_the_learned_potential": {"lattice_angstrom": [[0.0, 5.61, 0.0], [-4.858, -2.805, 0.0], [1.642, -0.956, 35.972]], "species": ["Y", "Pt", "Pt", "Pt", "Y", "Pt", "Y", "O", "O", "O", "Zn", "Zn", "Zn", "O", "O", "O", "Zn", "Zn", "Zn", "O", "O", "O", "Zn", "Zn", "Zn", "O", "O", "O", "Zn", "Zn", "Zn", "O", "O", "O", "Zn", "Zn", "Zn", "O", "O", "O", "Zn", "Zn", "Zn", "O", "O", "O", "Zn", "Zn", "Zn", "Zn", "O", "O", "Zn", "Zn", "O", "Zn", "O", "O", "Y", "O", "Zn", "Y", "Pt", "Pt", "Pt", "Pt", "Pt", "Y", "Pt", "Pt", "Pt", "Y", "Pt"], "cartesian_positions_angstrom": [[-3.393, 3.094, -15.15], [-0.897, 1.835, -14.99], [-0.964, 4.566, -14.845], [-3.392, 0.322, -14.821], [-1.626, 0.794, -12.455], [-3.21, -1.666, -12.503], [-0.023, 3.607, -12.298], [-1.162, 2.388, -10.948], [-0.492, 5.258, -10.938], [-3.22, 0.576, -10.89], [-3.086, 2.315, -10.11], [-4.572, -1.316, -10.072], [-2.06, -1.016, -10.045], [-3.223, 1.91, -8.175], [-4.833, -0.969, -8.165], [-1.652, -0.941, -8.143], [-3.257, 0.046, -7.509], [-1.581, 2.789, -7.503], [-0.016, 5.575, -7.496], [-3.243, 0.01, -5.549], [-0.003, -0.005, -5.54], [-1.611, 2.804, -5.545], [0.004, 1.866, -4.896], [-1.628, 4.674, -4.898], [-3.235, 1.875, -4.895], [0.0, 1.87, -2.929], [-1.619, 4.675, -2.929], [-3.239, 1.87, -2.929], [-3.239, 0.0, -2.296], [0.0, 0.0, -2.296], [-1.619, 2.805, -2.296], [-3.239, 0.0, -0.316], [0.0, 0.0, -0.316], [-1.619, 2.805, -0.316], [0.0, 1.87, 0.316], [-1.619, 4.675, 0.316], [-3.239, 1.87, 0.316], [0.0, 1.87, 2.296], [-1.619, 4.675, 2.296], [-3.239, 1.87, 2.296], [-3.239, 0.0, 2.929], [0.0, 0.0, 2.929], [-1.619, 2.805, 2.929], [-3.227, -0.009, 4.925], [-0.013, -0.008, 4.923], [-1.62, 2.818, 4.907], [-0.009, 1.871, 5.494], [-1.619, 4.662, 5.569], [-3.233, 1.873, 5.496], [-1.62, 2.749, 8.201], [-0.026, 1.88, 7.479], [-3.219, 1.886, 7.482], [0.03, 0.019, 8.068], [-3.275, 0.018, 8.05], [-1.619, 4.642, 7.594], [-3.351, 1.903, 10.962], [-4.786, -2.691, 10.036], [-3.33, 0.111, 10.012], [-1.641, -0.864, 10.907], [-1.624, 2.676, 10.257], [-4.752, -0.888, 10.987], [-1.621, 2.104, 13.703], [-4.046, 0.725, 13.212], [-1.54, -0.692, 13.662], [-4.027, -2.107, 13.215], [-0.934, 0.688, 16.107], [-3.371, 2.099, 16.026], [-3.381, -0.707, 15.882], [-0.922, 3.515, 16.093], [-2.563, 3.537, 18.415], [-0.114, 2.134, 18.439], [-0.128, 4.941, 18.622], [-2.571, 0.709, 18.462]]}, "structure_relaxed_in_r2scan": {"lattice_angstrom": [[0.0, 5.61, 0.0], [-4.858, -2.805, 0.0], [1.655, -0.896, 35.981]], "species": ["Y", "Pt", "Pt", "Pt", "Y", "Pt", "Y", "O", "O", "O", "Zn", "Zn", "Zn", "O", "O", "O", "Zn", "Zn", "Zn", "O", "O", "O", "Zn", "Zn", "Zn", "O", "O", "O", "Zn", "Zn", "Zn", "O", "O", "O", "Zn", "Zn", "Zn", "O", "O", "O", "Zn", "Zn", "Zn", "O", "O", "O", "Zn", "Zn", "Zn", "Zn", "O", "O", "Zn", "Zn", "O", "Zn", "O", "O", "Y", "O", "Zn", "Y", "Pt", "Pt", "Pt", "Pt", "Pt", "Y", "Pt", "Pt", "Pt", "Y", "Pt"], "cartesian_positions_angstrom": [[-3.386, 3.05, -15.158], [-0.894, 1.786, -15.017], [-0.965, 4.524, -14.854], [-3.392, 0.271, -14.827], [-1.621, 0.806, -12.468], [-3.206, -1.653, -12.465], [-0.02, 3.623, -12.281], [-1.137, 2.379, -10.956], [-0.516, 5.262, -10.936], [-3.21, 0.613, -10.898], [-3.049, 2.341, -10.107], [-4.575, -1.352, -10.073], [-2.095, -0.974, -10.04], [-3.217, 1.903, -8.161], [-4.848, -0.96, -8.155], [-1.646, -0.92, -8.13], [-3.264, 0.043, -7.512], [-1.589, 2.807, -7.512], [-0.003, 5.585, -7.504], [-3.244, 0.01, -5.54], [-0.002, -0.003, -5.534], [-1.612, 2.807, -5.539], [0.003, 1.868, -4.904], [-1.626, 4.678, -4.906], [-3.234, 1.877, -4.903], [0.0, 1.87, -2.929], [-1.619, 4.675, -2.929], [-3.239, 1.87, -2.929], [-3.239, 0.0, -2.296], [0.0, 0.0, -2.296], [-1.619, 2.805, -2.296], [-3.239, 0.0, -0.316], [0.0, 0.0, -0.316], [-1.619, 2.805, -0.316], [0.0, 1.87, 0.316], [-1.619, 4.675, 0.316], [-3.239, 1.87, 0.316], [0.0, 1.87, 2.296], [-1.619, 4.675, 2.296], [-3.239, 1.87, 2.296], [-3.239, 0.0, 2.929], [0.0, 0.0, 2.929], [-1.619, 2.805, 2.929], [-3.229, -0.008, 4.914], [-0.016, -0.01, 4.912], [-1.623, 2.817, 4.896], [-0.011, 1.872, 5.501], [-1.622, 4.662, 5.581], [-3.235, 1.874, 5.504], [-1.623, 2.746, 8.217], [-0.029, 1.88, 7.47], [-3.226, 1.888, 7.473], [0.027, 0.021, 8.092], [-3.282, 0.022, 8.073], [-1.626, 4.643, 7.583], [-3.363, 1.922, 11.005], [-4.8, -2.686, 10.046], [-3.352, 0.124, 10.023], [-1.66, -0.859, 10.914], [-1.631, 2.68, 10.229], [-4.76, -0.881, 11.028], [-1.612, 2.076, 13.731], [-4.012, 0.676, 13.206], [-1.494, -0.724, 13.651], [-4.003, -2.121, 13.206], [-0.929, 0.691, 16.126], [-3.373, 2.102, 16.026], [-3.373, -0.702, 15.828], [-0.919, 3.514, 16.095], [-2.566, 3.531, 18.406], [-0.106, 2.129, 18.434], [-0.127, 4.933, 18.624], [-2.568, 0.701, 18.489]]}}], "notes_on_the_results": {"notes": ["at electron barriers under 0.37 eV the Fermi level is inside r²SCAN's own conduction band, whose electrons may hold the barrier up", "a negative interface energy may mean that the two crystals gain by reacting, or may come from where a free chemical potential was put in its range. The barrier is that of the arrangements found, and another search could give a different one", "the search could add or remove atoms at the chemical potentials given, as if from a reservoir, and the interface energy includes what that gained; had the two crystals been their only source, with pure elements left over, the same cells would give 1.61 J/m², or less if those elements reacted in turn"]}, "run_times": ["structure search with the learned potential PET-MAD, 2 runs (73 to 131 atoms): 314 to 709 s each on 16 vCPUs (AMD EPYC, Intel Xeon).", "r²SCAN relaxation in our DFT code (73 atoms): 81 s on 16 vCPUs (AMD EPYC).", "r²SCAN single point in our DFT code (73 atoms): 162 s on 16 vCPUs (AMD EPYC)."]}